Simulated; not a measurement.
{"fragment": "H2", "formula": "H2", "face": "η₂-CuAl(001)", "about": "Part of a network of reactions for the thermal atomic layer deposition of CuAl on itself. The slab was cut from the crystal at rev-vdW-DF2's lattice (a = 12.064, b = 4.085, c = 6.914 Å), and is 11.3 Å thick, with its lowest 70% of atoms held and Al and Cu outermost. That cell is monoclinic, with β = 124.9°. In rev-vdW-DF2 it had the lowest surface energy of 43 endings of 6 low-index faces that aren't polar, each in its smallest cell, at chemical potentials midway between those of the film's equilibria with its two neighbouring solids. In rev-vdW-DF2's tests of this slab with Cl, CO and an adatom, a finer k-mesh than the energies' moved an energy of adsorption by up to 0.02 eV (1.6%), a wider cell (where the site was the same) by 0.01 eV (1.1%), and more held layers by 0.05 eV (3.6%), where the percentages are of those energies' mean size. The film is taken to be this form of the crystal, though it may grow in another, or be amorphous.", "method": "Plane-wave PAW DFT. rev-vdW-DF2 made the structures and vibrations, from starts that learned potentials proposed, and r²SCAN+rVV10, optB88-vdW and RPBE are single points on those structures. optB88-vdW is close kin to rev-vdW-DF2, so their agreement shows little, and RPBE has no dispersion, so it binds large fragments too weakly. A star marks what is adsorbed. Each fragment is alone in its cell on a clean face, where a film that grows is crowded and rough. Energies are electronic, with no zero-point energy unless they say so. The slab is Al60Cu55, with its lowest 80 atoms held, in a cell of 1.23 nm² by 27.5 Å, with a dipole correction. Its k-mesh is 2×2 shifted for structures and 3×3 shifted for energies, which are extrapolated from a Gaussian smearing of 0.2 eV. Each energy had a search for lower electronic states. rev-vdW-DF2's also tested for a magnet, and the other methods have spin only where it found one. Free molecules and solids were relaxed in rev-vdW-DF2 too, in cells and meshes of their own, and each method has one cutoff for them and the slab. Atoms count as bonded within 1.22 times the sum of their covalent radii plus 0.1 Å, and hollows of different stacking aren't told apart. Wavenumbers are with the slab held still, so by the reduced mass the stretch of a bond to one of its atoms is too low, by up to about half where that atom is much the lighter.", "search": "The learned potential PET-MAD relaxed 40 starts, which were made by bringing the free molecule down onto the face, so a form that lies behind a barrier isn't among them. It then tried 16 changes to the lowest. Another learned potential relaxed 48 more starts. DFT relaxed 5 of the proposed structures.", "known_errors": ["Against 9 binding energies of H, O and small molecules on Ru, Rh and Ir, derived from measurements, the mean absolute error was 0.33 eV (29% of the mean size) in rev-vdW-DF2, 0.49 (43%) in r²SCAN+rVV10, 0.33 (29%) in optB88-vdW and 0.29 (25%) in RPBE. In rev-vdW-DF2, all of them were too strong. RPBE's error is mostly that of NH₃ and two alkanes, which it binds too weakly or not at all. In rev-vdW-DF2, 7 differences between them of over 0.2 eV (0.61 on average) were 25% off, and 100% had the right sign. So rev-vdW-DF2 missed our pass mark (0.2 eV and 25%, with differences under 50% off and 85% right in sign). Trends between faces are barely tested. No measured case had a halogen, a precursor or a large ligand, or was on Mo or a compound.", "A random 75 early fragments were searched again, about three times as hard and from another seed. In rev-vdW-DF2 that found a state over 0.1 eV lower (3% of a mean formation energy) in 6 of them, by at most 0.8 eV. The larger ones among them had had about 50 to 65 starts on PET-MAD, where later ones have 112."], "adsorption_energy_eV": {"reaction": "H2(g) → H2*", "rev-vdW-DF2": -0.05, "r²SCAN+rVV10": -0.05, "optB88-vdW": -0.06, "RPBE": 0.01, "range": "0.07 eV, of values near zero (0.01 eV without RPBE)", "signs": "too near zero to tell"}, "desorption": {"about": "Whole, by detailed balance with an ideal gas, assuming that every collision sticks with no barrier, on 15 sites a nm². It may react sooner. The adsorbate's atoms vibrate harmonically on a rigid slab, with imaginary modes and those under 50 cm⁻¹ raised to that, which understates the entropy of what is loosely bound.", "°C": [200, 300, 400], "rev-vdW-DF2_zero_point_change_on_adsorbing_eV": 0.04, "free_energy_of_adsorption_at_10_Pa_eV": {"rev-vdW-DF2": [0.68, 0.83, 0.96], "optB88-vdW": [0.67, 0.81, 0.95]}, "log10_rate_constant_per_s": {"rev-vdW-DF2": [12.0, 12.0, 11.9], "optB88-vdW": [11.9, 11.9, 11.8], "range": [0.1, 0.1, 0.1]}, "unbound_at_this_structure_or_too_weakly_bound_for_a_rate_in": ["r²SCAN+rVV10", "RPBE"]}, "in_rev-vdW-DF2": {"bonded": "no bond to the slab", "bonds_to_the_slab_Å": "none, and the nearest contact is 3.45 Å", "own_bonds_Å": {"H1–H2": 0.75}, "bader_charge_e": -0.02, "bader_charges_e": {"H1": -0.01, "H2": -0.01}, "work_function_eV": {"clean": 4.09, "with_it": 4.08}, "largest_move_of_a_slab_atom_Å": 0.0, "wavenumbers_cm-1": "86 112 118 145 164 4264", "structure_Å": "H1 0.00 0.00 3.22; H2 -0.31 -0.58 2.85"}, "run_times": ["a search for a fragment's poses with the learned potential PET-MAD (117 atoms): 238 s on 16 vCPUs (AMD EPYC).", "relaxations with a learned potential, and not DFT (117 atoms): 6 s on one shared H100.", "rev-vdW-DF2 relaxation of a slab, 6 runs (115 to 117 atoms): 87 to 660 s each on 16 vCPUs (AMD EPYC, Intel Xeon).", "rev-vdW-DF2 single point on a slab, with a search for lower electronic states, 3 runs (115 to 117 atoms): 61 to 696 s each on 16 vCPUs (Intel Xeon).", "r²SCAN+rVV10 single point on a slab, with a search for lower electronic states, 2 runs (115 to 117 atoms): 171 to 208 s each on 16 vCPUs (AMD EPYC).", "optB88-vdW single point on a slab, with a search for lower electronic states, 2 runs (115 to 117 atoms): 60 to 266 s each on 16 vCPUs (AMD EPYC, Intel Xeon).", "RPBE single point on a slab, with a search for lower electronic states, 2 runs (115 to 117 atoms): 43 to 132 s each on 16 vCPUs (AMD EPYC, Intel Xeon).", "rev-vdW-DF2 force constants of an adsorbate by finite differences in the DFT code (117 atoms): 314 s on 16 vCPUs (Intel Xeon)."]}